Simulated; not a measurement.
{"formula": "SnNb2O6", "space_group": "C2/c", "property": "point defect", "of": {"defect": "Sn vacancy"}, "method": {"name": "r²SCAN supercell at one k-point, searched from several starting structures in PBEsol, corrected for its size, and set against HSE06's band edges", "program": "VASP 6.6.1, with our DFT code for the band edges and the permittivity, and pydefect 0.10.1 for the correction", "known_error": "This sort of defect wasn't checked systematically, but donors' levels deeper than 0.1 eV were 0.4 eV from measured ones on average, and anion vacancies' 0.6 eV, and localised holes were up to 0.8 eV too deep; formation energies were 0.5 eV off for Schottky and Frenkel pairs, nearly all in halides, and a like calculation of neutral oxygen vacancies was 0.8 eV off."}, "notes": ["Charges from +2 to −2 were calculated, in a supercell of 72 atoms whose images lie 10.4 Å apart. There, at one mean-value k-point, away from Γ, VASP relaxed 30 defect structures with PBEsol, and then, with r²SCAN, the best at each charge that the defect held. A relaxation stops, often at its first step in the second functional, once it is predicted to gain under 4 meV more in the first or 8 meV in the second, and that gain is counted. One that runs out of steps may have up to 50 meV left. The size correction (after Kumagai and Oba) uses a static permittivity of 20 to over 200 by axis.", "At a charge of 0 or above, the vacancy's holes can bond the anions around it in many ways. So further starting structures brought those anions together, or moved one towards the empty site. The most promising new structures, if any, were also relaxed in r²SCAN, and count where it finds them clearly lower. A still lower one isn't ruled out.", "Only the nearest neighbours are listed, so longer bonds may be left out. In such a compound of Nb, HSE06's gap may be too wide as well as too narrow, and the levels' depths err with it. The edges' error also passes into the formation energies of charged states, and of those with a shallow or localised carrier.", "The remaining notes are on the crystal's structure and ground state.", "The gap in r²SCAN is typically 20 to 30% too narrow, by our tests."], "caution": "Some of these results are doubtful; see the notes after them.", "values": {"host_band_gap_eV": 2.5, "stable_charges": [0, -1, -2], "transition_levels": [{"charges": "0/-1", "above_valence_band_eV": null, "below_conduction_band_eV": null}, {"charges": "-1/-2", "above_valence_band_eV": null, "below_conduction_band_eV": null}], "formation_energy_with_fermi_level_at_valence_band_top_eV": {"+2": 3.88, "0": 3.11, "-1": null, "-2": 3.8}, "formation_energy_with_fermi_level_in_mid_gap_eV": 1.3, "growth_for_these_energies": {"favours_the_defect": "most", "chemical_potentials_from_elements_at_0_K_eV": {"Sn": -0.51}, "in_equilibrium_with": ["solid Nb₂O₅ from the Materials Project", "solid SnO₂ from the Materials Project"]}, "opposite_growth": {"chemical_potentials_from_elements_at_0_K_eV": {"Sn": 0.0}, "in_equilibrium_with": ["elemental Sn"], "adds_to_formation_energy_eV": 0.51}, "unpaired_electrons": {"0": 0, "-1": 1, "-2": 0}}, "structure": {"cell": {"a": 17.168, "b": 4.892, "c": 5.586, "beta": 91.4}, "sites": [["Sn", "4e", 0, 0.2273, 0.25], ["Nb", "8f", 0.1699, 0.2407, 0.6749], ["O", "8f", 0.0729, 0.0804, 0.5931], ["O", "8f", 0.1435, 0.4605, 0.9267], ["O", "8f", 0.2192, 0.0607, 0.3508]], "relaxed_in": "r²SCAN", "starting_structure": "a measured one from the Crystallography Open Database"}, "ground_state": {"method": "r²SCAN", "program": "our DFT code", "energy_above_hull_meV_per_atom": 0, "magnetic_order": "none"}, "notes_on_the_results": {"notes": ["Aligned by the mean electrostatic potential, HSE06's valence-band top lies 0.28 eV below r²SCAN's, and its conduction-band bottom 0.34 eV above r²SCAN's, whose gap is 1.89 eV with the supercell's settings. These values leave out spin–orbit coupling, which hardly changes the ground state's gap. Unless it is said below, a deep level stays put while those edges move, so its depth changes by that edge's shift.", "No positive state was found to be stable in the gap (though the crossing (+2/0) lies only 0.39 eV inside the valence band).", "At a charge of −2, its 4 nearest O (at first 2.16 to 2.37 Å away) move about 0.1 Å outwards. At a charge of 0, its 4 nearest O (at first 2.16 to 2.37 Å away) move by up to 0.3 Å outwards. At a charge of −1 the defect has the localised hole. 43% of its orbital is on one Sn, with 13% in all on two O nearby. The Sn's 4 bonds to O, of 2.08 to 2.51 Å, shorten by between 0.09 and 0.22 Å. The Sn moves 0.23 Å relative to those neighbours.", "At a charge of +2 it or the atoms near it can rearrange, but the best such structure that was found misses being stable by 0.77 eV where it comes nearest: one O atom nearby moves 2.1 Å, and then has 1 O at 1.44 Å.", "The following capture's numbers are only for information, and aren't settled, since the energy of one of its two charges isn't. At a charge of −1 the defect can capture an electron from the conduction-band bottom, which frees 2.13 eV. The atoms then move, by 2.6 amu^½ Å in mass-weighted distance, and give 0.76 eV to phonons, so the emission peaks at 1.38 eV. Of that relaxation, 0.27 eV is the correction for the cell's size, mostly for the ions' polarisation beyond it. The motion and its forces are only those within the cell. By the forces that set off that motion, the phonons' mean energy is 61 meV, and so the Huang–Rhys factor is 12. That makes the band 0.51 eV wide at half its height in the cold, and 0.56 eV at 300 K. The two states' parabolas cross 0.62 eV up, which is the classical barrier to capture without light. Any error in HSE06's gap passes into these energies.", "These further numbers aren't settled. A state at a charge of +1 isn't counted, since this method can't put a further, loosely held hole on the same footing as the trapped first one. If it is counted, then by r²SCAN's own states, at +2, +1, 0 and −2, without the trapped one, (+1/0) lies 0.10 eV above the valence-band top. A carrier in a wide orbital is counted from its band edge there, and moves with it from r²SCAN to HSE06. The energy of so spread a hole depends on the cell. At its one k-point, the perfect crystal's highest filled level lies 0.04 eV below the valence-band top.", "A hole traps itself beside it by 0.37 eV, and in the perfect crystal by perhaps 0.26 eV, so the defect hardly binds it, and the energy and levels at a charge of −1 aren't counted.", "These numbers aren't settled, and are only for information. With the Fermi level at the valence-band top, the formation energy came out at 3.43 eV at a charge of −1. A localised carrier's energy is from an orbital of the distorted cell without it, and moves with its band edge from r²SCAN to HSE06. Counted from the valence-band top, the runs put the level (0/−1) at 0.32 eV and the level (−1/−2) at 0.37 eV.", "O₂ is taken as no richer than at 1000 K and 1 bar, and all else is at 0 K. With the Fermi level less than 0.60 eV below the conduction-band bottom its energy is below zero, so it would form until it had pushed the Fermi level back."]}, "run_times": {"this_property": ["Our DFT code, r²SCAN single point (18 atoms, 36 k-points): 10 s on 4 vCPUs (Intel Xeon Platinum 8488C).", "Our DFT code, HSE06 single point with band energies (18 atoms, 36 k-points, bands at 3 k-points): 58 s on 16 vCPUs (AMD EPYC).", "Our DFT code, r²SCAN single point with band energies (18 atoms, 100 k-points, bands at 4 k-points): 18 s on 4 vCPUs (AMD EPYC 9R45).", "Our DFT code, r²SCAN DFPT Γ-point phonons, permittivity and Born charges with their ground state (18 atoms, 72 k-points, further k-points of its own for the field's response): 53 s on 16 vCPUs (Intel Xeon).", "Our DFT code, r²SCAN DFPT Γ-point phonons with their ground state (18 atoms, 270 k-points): 3.0 min on 16 vCPUs (Intel Xeon).", "pydefect, finite-size charge corrections, 29 runs: 2 to 5 s each on 4 vCPUs, summing to 82 s.", "Its runs, timed or not, include those on the perfect crystal, and any on an element, but not those behind its hull of competing phases."]}}